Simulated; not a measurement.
{"title": "Selective deposition: Hf(NMe₂)₄ [tetrakis(dimethylamido)hafnium] on a layer of the inhibitor BuCHCH₂ [1-hexene] on bare W(110)", "layer": {"each_molecule_binds_by": "BuCHCH₂ → C₆H₁₁* + ½ H₂", "molecules_in_the_full_cell": 5, "molecules_per_nm2": 3.4, "note": "The layer is taken as given here, whether or not it would form and last at a process's temperature."}, "notation": "A star marks what is bound to the surface, and an inhibitor's group is written as its formula in square brackets.", "series": [{"series": "Selective deposition: Hf(NMe₂)₄ [tetrakis(dimethylamido)hafnium] on a layer of BuCHCH₂ [1-hexene] on each surface", "what_changes": "the surface"}, {"series": "Selective deposition: each precursor on a layer of BuCHCH₂ [1-hexene] on bare W(110)", "what_changes": "the precursor"}, {"series": "Selective deposition: Hf(NMe₂)₄ [tetrakis(dimethylamido)hafnium] on a layer of each inhibitor on bare W(110)", "what_changes": "the inhibitor"}], "method": {"slab": "The slab was cut from the bulk crystal, with 4 atomic layers. The lowest 2 are held at the bulk's places. Its pattern was then repeated in a wider cell. Learned potentials proposed the layer's packing. For this record DFT relaxed all but the 42 held atoms of the slab's 169 (W₈₄C₃₀H₅₅), in a periodic cell of 12.94 by 12.94 Å at 118° (1.48 nm²) that is 30 Å high. Those atoms and that height are the full layer's.", "dft": "Plane-wave PAW DFT, with a cutoff of 510 eV (around which the plane waves fade out), a 2×2 mesh of k-points shifted from Γ by 0.5 and 0.5 of a step, Gaussian smearing of 0.2 eV and a dipole correction. Each gas is one molecule in a box, at the same cutoff. Structures were converged on r²SCAN+rVV10's own forces, to 0.05 eV/Å, or at worst 0.1, unless a doubt says otherwise, by our optimiser, in which a learned potential only chooses the next point. Each energy is then a single point with a search for lower electronic states, magnetic ones included. The values in optB88-vdW and rev-vdW-DF2 are such single points on r²SCAN+rVV10's structures, and not those methods' own minima or saddles.", "search": "The structures were proposed by the potential PET-MAD (PET-MAD-S 1.6, learned from r²SCAN without spin), with D3(BJ) added. For binding, the whole precursor was dropped on the layer from up to 28 starts, and the lowest were briefly annealed with the layer. A reaction's own start counts as bound too, unless the potential's way in to it has a hump that would hinder it. A lower start behind such a hump is noted, or listed as a reaction if it binds by over 1.8 eV. Each search's energies count from the lowest, in DFT, of a few forms of the layer alone, among them any lower one that it had itself made. These reactions were searched, unless a note says otherwise: the sort that is fastest on the clean face and up to two others, at the roomiest places that the layer leaves, and the likeliest of a few sorts of attack on the inhibitor. For each, the precursor was lowered into the layer from up to 28 starts, held with its bonds half made, and annealed. The lowest structures were climbed to saddles, or scanned along those bonds. Where the top was low, the precursor was also drawn back out by stages, to look for a higher point on its way in. DFT then converged the best path's top and its products, but didn't follow the path between them. A saddle has a negative curvature in DFT along the reacting bonds, and may have soft unstable motions besides. Where none was reached, the top is a structure that springs held, without the springs' energy, which can lie above or below the true saddle. Where the way in has a top too, the values are for the one whose free energy at 500 K is estimated to be higher, and each rate takes whichever is higher by its own method and temperature. A second learned potential also annealed some of the best structures, and its structure is used where DFT found that clearly lower. A lower pose or path, or another reaction altogether, may exist.", "states": "All of these are r²SCAN+rVV10's, unless a key names another method. An atom's number is its place in the cell, and a bonded neighbour is any atom within about 1.3 times the sum of the covalent radii, which at a saddle can be a mere contact. Energies count from the surface before the step, with any arriving gas far away. The dipole is the whole cell's, and is positive where its positive end is on top. The room above a site is the mean distance to the inhibitors' nearest heavy atom from points 1.5, 3 and 4.5 Å above it, each counted up to 6 Å. Positions are those of the precursor and the atoms that hold it, with the vacuum along +z.", "rates": "Rates are by transition-state theory, from each named method's energies on r²SCAN+rVV10's structures, with a value for each temperature. The spread is the range of the methods' logarithms. rev-vdW-DF2 and optB88-vdW are close kin, so their agreement shows little. Gases are ideal, with their translation, rigid rotation, symmetry number and spin. Estimated vibrations come from a rule of ours, which turns a gas's rigid motions into soft vibrations and is fitted to calculated ones, so their prefactors are only typical ones. On 919 calculated states, most of them outside that fit, it misses the free energy's thermal part by 12% on average (about 13-fold in a rate at 280 °C), and by far more with bulky ligands, so it's shifted to match a like calculated state where there is one. For a bulky precursor that is bonded or reacting on an insulator's layer, that shift instead comes from fits of ours to how tightly its structure is held, made on about 4,000 calculated states. With each face left out in turn, they miss those states' thermal part by 5% on average (about threefold in a rate at 250 °C). They're less sure in the most crowded states, and at a top that is no saddle. On a conductor's layer the same fits are used, and are less sure, since they were made on insulators. They're corrected there by half of their mean miss on the clean face, for that precursor or else for others. Every site is taken to cover 0.2 nm², to match the calculated one, to ignore its neighbours and to trap each molecule that strikes it while it's empty. Desorption follows from that by detailed balance. “At once” marks a constant over kT/h, about 10¹³ s⁻¹, where this theory fails and no spread is given. A reaction's rate is how fast an unreacted site is converted for good, if that were its only reaction. A product can fall back until its by-product leaves, or until a further step uses it up, which is assumed to take a second. Only the time that a site spends unreacted is counted, so a rate can exceed that step's. An H atom that splits off an arriving molecule on a metal is assumed not to return. The rate includes the wait for a molecule, so it can't exceed the collisions, and methods that all reach that limit may still differ on the barrier. Tunnelling, other conformers and a weakly bound molecule's free gliding are left out, so the spread isn't the whole error. These are single steps on an ideal face, and not rates of growth."}, "known_errors": ["This method's transition states missed our check against measurements: r²SCAN+rVV10 put 18 of 19, mostly of small molecules on silicon and metals, lower against the gas than experiments do, and was off by 0.38 eV on average (76% of their mean size, or 3.7 decades in a rate at 250 °C), and rev-vdW-DF2 by 0.30 eV (59%). A second check judged r²SCAN+rVV10's mean errors by pass marks that we fixed beforehand. Its measurements are mostly of small molecules, and its desorptions mostly of weakly bound ones, near 200 K. The 55 free-energy barriers to desorption from metals were 22% off, mostly too high, which passes, but is no better than guessing one value for all (rev-vdW-DF2 was 30% off, mostly too low, and misses). Without Au and Ag r²SCAN+rVV10's error is 32%, which would miss. The 31 on bare oxides and graphite were 18% off, which passes (rev-vdW-DF2 was 29% off, and misses). The 20 prefactors of desorption were 1.5 decades off, mostly too high, which only just passes, but is no better than guessing one value for all. The 16 free-energy barriers to a first reaction on metals were 26% off, mostly too low, which misses (rev-vdW-DF2 was 26% off, mostly too low, and misses). The 14 free-energy barriers to a layer's decomposition on metals were 51% off, mostly too high, which misses, and is no better than guessing one value for all (rev-vdW-DF2 was 50% off, and misses). The worst was four times too high, in a perfect layer that left its fragments no free site, and 3 more layers gave no value. The 10 chances that a precursor reacts at a collision were 4.2 decades off, too high in 8, which misses, and is no better than guessing one value for all (rev-vdW-DF2 was 4.0 decades off, too high in 8, and misses). About half of those references are our estimates from the dose that saturates a face, whereas the calculation is for its best site. The 12 chances that H₂ or CH₄ reacts at a collision with a metal were 1.6 decades off, too high in 12, which passes (rev-vdW-DF2 was 1.0 decades off, too high in 10, and passes). The 43 full layers' densities were 27% off, which misses. On metals the outcome was right for 42 of 43 molecules that react on heating, and 18 of 27 that leave whole, which misses. Another 5 of its slowest cases hadn't ended. No rate was checked for a precursor of Mo, Ru or Hf, on a native oxide, or for any precursor on a layer.", "The layer is one packing in a small periodic cell, on an ideal slab, and a missing molecule repeats in every cell. A real layer has a range of gaps, and boundaries and dirt, and can spread aside to make room. A co-reactant can also change it, as by hydrolysing a silane's remaining ligands. So these numbers don't say whether a real film grows. No barrier in a layer has been checked against a measurement.", "Forty cases on layers were searched again, from another seed and with twice the effort. In r²SCAN+rVV10, 76 bound states moved by 0.06 eV on average (5% of the binding), and three were lower by 0.2 to 0.9 eV. 126 reactions' tops moved by 0.15 eV (13% of their mean distance from the gas's level): 12 were lower by 0.2 to 1.3 eV, and 14 higher by 0.2 to 1.0. So the fastest rate at 250 °C moved over a hundredfold on 17 of 75 faces. Both searches share their potentials and their rules for sites, and can miss the same path.", "Outside the rates, energies are electronic ones, extrapolated to no smearing, with no zero-point, thermal or entropy terms and no spin–orbit coupling. They hold for this slab and coverage, and the slab's size wasn't varied for this case.", "These are calculated steps on ideal slabs, and no forecast of whether or where a film grows, even where the methods agree. A rule that we built on such steps called 22 of 50 published cases of selective deposition rightly (44%), where always saying “no selectivity” gets 25."], "on_the_full_layer": {"the_layer_alone": {"room_above_the_roomiest_site_Å": 2.3, "work_function_eV": 3.04, "dipole_e_Å": 1.65}, "binding": {"value": {"quantity": "adsorption energy of the whole precursor, which is negative where it binds", "eV": {"r²SCAN+rVV10": -0.88, "optB88-vdW": -1.14, "rev-vdW-DF2": -0.78}, "agreement": "The slab's 3 methods with dispersion agree on the sign, and span 0.36 eV, or 41% of r²SCAN+rVV10's value."}, "held_by": "no bond or hydrogen bond, going by distances", "shortest_distances_Å": {"its N to an inhibitor's H": 2.54}, "height_of_its_Hf_above_the_undisturbed_layer's_highest_heavy_atom_Å": 1.0, "bader_charge_of_the_bound_molecule_e": 0.02}, "reactions": [{"sort": "scission of one of its C–H bonds", "equation": "Hf(NMe₂)₄ → C₈H₂₃HfN₄* + H*, by C–H scission", "outcome": "DFT converged a saddle, which in the learned potential leads from the whole precursor to the products.", "doubts": ["Some of these results are doubtful; see the notes after them."], "values": [{"quantity": "energy of the saddle, from the layer and the gas apart", "eV": {"r²SCAN+rVV10": 0.73, "optB88-vdW": 0.54, "rev-vdW-DF2": 0.91}, "agreement": "The slab's 3 methods with dispersion agree on the sign, and span 0.37 eV, or 51% of r²SCAN+rVV10's value."}, {"quantity": "barrier, from the bound precursor to the saddle", "eV": {"r²SCAN+rVV10": 1.61, "optB88-vdW": 1.68, "rev-vdW-DF2": 1.69}, "agreement": "The slab's 3 methods with dispersion span 0.08 eV, or 5% of r²SCAN+rVV10's value."}, {"quantity": "that top less the same reaction's on the clean face, each from its own reactants apart, in its own cell and at its own best site, which needn't be the same one", "eV": {"r²SCAN+rVV10": 4.35, "optB88-vdW": 3.46, "rev-vdW-DF2": 3.95}, "agreement": "The slab's 3 methods with dispersion agree on the sign, and span 0.89 eV, or 20% of r²SCAN+rVV10's value."}, {"quantity": "reaction energy with all the products on the surface, from the layer and the gas apart", "eV": {"r²SCAN+rVV10": -0.15, "optB88-vdW": -0.33, "rev-vdW-DF2": 0.11}, "agreement": "The slab's 3 methods with dispersion disagree on the sign, and span 0.44 eV, or 293% of r²SCAN+rVV10's value."}], "states": [{"state": "the reaction's top", "energy_eV": 0.73, "lengths_Å": {"C171–H175": 1.63, "H175–W71": 2.63, "C171–W65": 2.37}, "height_of_its_Hf_above_the_undisturbed_layer's_highest_heavy_atom_Å": -0.9, "bonded_neighbours_Å": {"W65": "H175 1.84, H174 2.03, C171 2.37, 10 W at 2.69 to 3.25", "W71": "C102 2.32, 10 W at 2.63 to 3.22", "C171": "H176 1.09, H174 1.14, N172 1.39, W65 2.37", "H175": "W65 1.84, W70 2.09"}, "bader_charges_e": {"W65": 0.27, "W71": 0.22, "C171": 0.26, "H175": -0.23}, "work_function_eV": 2.7, "dipole_e_Å": 1.92}, {"state": "the products on the surface", "energy_eV": -0.15, "lengths_Å": {"C171–H175": 2.33, "H175–W71": 3.75, "C171–W65": 2.32}, "height_of_its_Hf_above_the_undisturbed_layer's_highest_heavy_atom_Å": -1.1, "bonded_neighbours_Å": {"W65": "H175 1.97, C171 2.32, 10 W at 2.66 to 3.30", "W71": "C102 2.32, 10 W at 2.63 to 3.20", "C171": "H176 1.10, H174 1.11, N172 1.46, W65 2.32", "H175": "W70 1.87, W69 1.96, W65 1.97"}, "bader_charges_e": {"W65": 0.43, "W71": 0.2, "C171": 0.02, "H175": -0.48}, "work_function_eV": 3.07, "dipole_e_Å": 1.61}], "positions_Å": {"the reaction's top": "W65 2.14 6.62 12.81; W70 4.63 7.63 12.62; W71 1.88 9.31 12.61; Hf170 2.24 6.85 18.21; C171 2.27 6.67 15.18; N172 1.68 7.35 16.25; C173 0.42 8.05 16.04; H174 1.55 5.98 14.65; H175 3.13 7.52 14.08; H176 3.15 6.12 15.52; H177 -0.15 8.04 16.97; H178 -0.19 7.57 15.26; H179 0.56 9.09 15.74; C180 4.36 4.64 19.13; N181 3.19 5.08 18.40; C182 2.51 3.97 17.76; H183 5.09 4.17 18.46; H184 4.85 5.48 19.62; H185 4.09 3.90 19.89; H186 1.59 4.30 17.26; H187 2.21 3.21 18.50; H188 3.14 3.47 17.01; C189 3.78 8.11 20.38; N190 3.34 8.34 19.02; C191 3.77 9.62 18.52; H192 3.42 8.89 21.07; H193 4.88 8.07 20.46; H194 3.39 7.15 20.76; H195 3.29 9.85 17.57; H196 3.52 10.43 19.22; H197 4.86 9.66 18.36; C198 -0.17 7.87 19.75; N199 0.57 6.68 19.36; C200 0.06 5.51 20.04; H201 0.26 8.77 19.28; H202 -1.22 7.82 19.44; H203 -0.15 8.03 20.84; H204 -1.00 5.34 19.82; H205 0.61 4.61 19.73; H206 0.16 5.59 21.13"}, "notes_on_the_results": {"doubts": ["The search moved inhibitors by up to 3.4 Å across the face, and the energies include that. No barrier to those moves was calculated, so the layer may block more than this shows."]}}, {"sort": "scission of its Hf–NMe₂ bond", "equation": "Hf(NMe₂)₄ → Hf(NMe₂)₃* + NMe₂*"}], "not_searched": ["No attack on the inhibitor was searched, since none of the usual sorts suits it and this precursor."], "rates": {"celsius": [150, 250, 350], "gas_pressure_Pa": 10, "log10_collisions_with_a_site_per_second": [4.1, 4.1, 4.0], "the_whole_molecule": {"vibrations": "estimated", "entropy_of_adsorption_J_per_mol_K_at_250_C_and_1_bar": -215, "desorption": {"log10_prefactor_per_second_at_250_C": 19.1, "arrhenius_activation_energy_eV_at_250_C": {"r²SCAN+rVV10": 0.77, "rev-vdW-DF2": 0.66, "optB88-vdW": 1.03}, "log10_rate_constant_per_second": {"r²SCAN+rVV10": [9.9, 11.7, 12.9], "rev-vdW-DF2": [11.2, 12.7, "at once"], "optB88-vdW": [6.8, 9.2, 10.8], "spread": [4.4, 3.5, null]}}, "log10_share_of_sites_taken_if_it_did_not_react": {"r²SCAN+rVV10": [-5.8, -7.6, -8.8], "rev-vdW-DF2": [-7.0, -8.6, -9.7], "optB88-vdW": [-2.7, -5.1, -6.7], "spread": [4.3, 3.5, 3.0]}}, "reactions": [{"equation": "Hf(NMe₂)₄ → C₈H₂₃HfN₄* + H*, by C–H scission", "note": "By r²SCAN+rVV10 at 150 °C its H could return within a second, so its rate holds only if that H is carried off.", "vibrations": "estimated", "over_its_transition_state_from_the_bound_molecule": {"log10_prefactor_per_second_at_250_C": 10.6, "arrhenius_activation_energy_eV_at_250_C": {"r²SCAN+rVV10": 1.41, "rev-vdW-DF2": 1.49, "optB88-vdW": 1.48}, "log10_rate_constant_per_second": {"r²SCAN+rVV10": [-6.1, -2.9, -0.7], "rev-vdW-DF2": [-7.1, -3.7, -1.4], "optB88-vdW": [-6.9, -3.6, -1.3], "spread": [1.0, 0.8, 0.7]}}, "log10_reverse_rate_constant_per_second": {"r²SCAN+rVV10": [2.3, 4.4, 5.8], "rev-vdW-DF2": [3.2, 5.1, 6.4], "optB88-vdW": [2.4, 4.5, 5.9], "spread": [0.9, 0.7, 0.6]}, "log10_chance_that_a_colliding_molecule_reacts_before_it_leaves": {"r²SCAN+rVV10": [-16.0, -14.6, -13.6], "rev-vdW-DF2": [-18.2, -16.4, -15.1], "optB88-vdW": [-13.8, -12.8, -12.1], "spread": [4.4, 3.6, 3.0]}, "log10_rate_per_site_per_second_if_it_were_the_only_reaction": {"r²SCAN+rVV10": [-11.9, -10.5, -9.5], "rev-vdW-DF2": [-14.1, -12.3, -11.1], "optB88-vdW": [-9.6, -8.7, -8.0], "spread": [4.5, 3.6, 3.1]}}, {"equation": "Hf(NMe₂)₄ → Hf(NMe₂)₃* + NMe₂*"}]}}, "on_the_layer_with_one_molecule_missing": {"the_layer_alone": {"room_above_the_roomiest_site_Å": 3.2, "work_function_eV": 3.06, "dipole_e_Å": 1.63}, "binding": {"value": {"quantity": "adsorption energy of the whole precursor, which is negative where it binds", "eV": {"r²SCAN+rVV10": -0.94, "optB88-vdW": -1.16, "rev-vdW-DF2": -0.79}, "agreement": "The slab's 3 methods with dispersion agree on the sign, and span 0.37 eV, or 39% of r²SCAN+rVV10's value."}, "held_by": "no bond or hydrogen bond, going by distances", "shortest_distances_Å": {"its H to the face's W": 2.58}, "height_of_its_Hf_above_the_undisturbed_layer's_highest_heavy_atom_Å": 0.8, "bader_charge_of_the_bound_molecule_e": -0.02}, "reactions": [{"sort": "scission of one of its C–H bonds", "equation": "Hf(NMe₂)₄ → C₈H₂₃HfN₄* + H*, by C–H scission", "outcome": "DFT converged a saddle, which in the learned potential leads from the whole precursor to the products. On the way in between the inhibitors, the potential found no hump that lay above both its own top of the reaction and a level 1.1 eV under the gas.", "values": [{"quantity": "energy of the saddle, from the layer and the gas apart", "eV": {"r²SCAN+rVV10": -0.02, "optB88-vdW": -0.08, "rev-vdW-DF2": 0.18}, "agreement": "The slab's 3 methods with dispersion disagree on the sign, and span 0.26 eV."}, {"quantity": "barrier, from the bound precursor to the saddle", "eV": {"r²SCAN+rVV10": 0.92, "optB88-vdW": 1.08, "rev-vdW-DF2": 0.97}, "agreement": "The slab's 3 methods with dispersion span 0.16 eV, or 17% of r²SCAN+rVV10's value."}, {"quantity": "that top less the same reaction's on the clean face, each from its own reactants apart, in its own cell and at its own best site, which needn't be the same one", "eV": {"r²SCAN+rVV10": 3.6, "optB88-vdW": 2.85, "rev-vdW-DF2": 3.22}, "agreement": "The slab's 3 methods with dispersion agree on the sign, and span 0.75 eV, or 21% of r²SCAN+rVV10's value."}, {"quantity": "reaction energy with all the products on the surface, from the layer and the gas apart", "eV": {"r²SCAN+rVV10": -0.72, "optB88-vdW": -0.75, "rev-vdW-DF2": -0.43}, "agreement": "The slab's 3 methods with dispersion agree on the sign, and span 0.32 eV, or 44% of r²SCAN+rVV10's value."}], "states": [{"state": "the reaction's top", "energy_eV": -0.02, "lengths_Å": {"C154–H158": 1.69, "H158–W73": 1.82, "C154–W73": 2.64}, "height_of_its_Hf_above_the_undisturbed_layer's_highest_heavy_atom_Å": 0.1, "bonded_neighbours_Å": {"W73": "H158 1.82, C154 2.64, 10 W at 2.70 to 3.22", "C154": "H159 1.08, H157 1.09, N155 1.41, W73 2.64", "H158": "W73 1.82"}, "bader_charges_e": {"W73": 0.27, "C154": 0.27, "H158": -0.24}, "work_function_eV": 2.9, "dipole_e_Å": 1.76}, {"state": "the products on the surface", "energy_eV": -0.72, "lengths_Å": {"C154–H158": 2.52, "H158–W73": 2.03, "C154–W73": 2.34}, "height_of_its_Hf_above_the_undisturbed_layer's_highest_heavy_atom_Å": -0.1, "bonded_neighbours_Å": {"W73": "H158 2.03, C154 2.34, 10 W at 2.69 to 3.29", "C154": "H159 1.09, H157 1.10, N155 1.45, W73 2.34", "H158": "W77 1.90, W76 1.96, W73 2.03"}, "bader_charges_e": {"W73": 0.45, "C154": 0.06, "H158": -0.48}, "work_function_eV": 3.2, "dipole_e_Å": 1.52}], "positions_Å": {"the reaction's top": "W73 7.58 3.26 12.79; Hf153 6.76 1.89 18.29; C154 7.59 3.36 15.42; N155 7.65 2.46 16.51; C156 9.02 2.06 16.80; H157 8.44 4.05 15.40; H158 7.71 2.17 14.23; H159 6.65 3.90 15.38; H160 9.39 1.31 16.09; H161 9.11 1.58 17.79; H162 9.70 2.92 16.80; C163 7.16 4.08 20.46; N164 7.69 2.90 19.81; C165 8.98 2.54 20.37; H166 7.82 4.95 20.32; H167 6.18 4.34 20.07; H168 7.06 3.93 21.54; H169 9.34 1.59 19.95; H170 8.91 2.41 21.46; H171 9.74 3.31 20.18; C172 4.38 3.57 18.12; N173 4.79 2.27 18.60; C174 3.76 1.62 19.38; H175 5.21 4.07 17.61; H176 4.05 4.23 18.94; H177 3.56 3.50 17.39; H178 4.07 0.61 19.66; H179 3.54 2.18 20.30; H180 2.82 1.53 18.81; C181 7.98 -1.02 17.97; N182 7.18 -0.06 18.68; C183 6.79 -0.54 19.99; H184 8.26 -0.64 16.99; H185 8.91 -1.27 18.51; H186 7.44 -1.97 17.82; H187 6.26 0.24 20.56; H188 6.12 -1.41 19.93; H189 7.66 -0.84 20.59"}}, {"sort": "scission of its Hf–NMe₂ bond", "equation": "Hf(NMe₂)₄ → Hf(NMe₂)₃* + NMe₂*", "outcome": "DFT converged a saddle, which in the learned potential leads from the whole precursor to the products. On the way in between the inhibitors, the potential found no hump that lay above both its own top of the reaction and a level 1.1 eV under the gas.", "values": [{"quantity": "energy of the saddle, from the layer and the gas apart", "eV": {"r²SCAN+rVV10": 0.96, "optB88-vdW": 0.8, "rev-vdW-DF2": 1.13}, "agreement": "The slab's 3 methods with dispersion agree on the sign, and span 0.33 eV, or 34% of r²SCAN+rVV10's value."}, {"quantity": "barrier, from the bound precursor to the saddle", "eV": {"r²SCAN+rVV10": 1.9, "optB88-vdW": 1.96, "rev-vdW-DF2": 1.92}, "agreement": "The slab's 3 methods with dispersion span 0.06 eV, or 3% of r²SCAN+rVV10's value."}, {"quantity": "that top less the same reaction's on the clean face, each from its own reactants apart, in its own cell and at its own best site, which needn't be the same one", "eV": {"r²SCAN+rVV10": 4.55, "optB88-vdW": 3.76, "rev-vdW-DF2": 4.13}, "agreement": "The slab's 3 methods with dispersion agree on the sign, and span 0.79 eV, or 17% of r²SCAN+rVV10's value."}, {"quantity": "reaction energy with all the products on the surface, from the layer and the gas apart", "eV": {"r²SCAN+rVV10": 0.79, "optB88-vdW": 0.61, "rev-vdW-DF2": 0.92}, "agreement": "The slab's 3 methods with dispersion agree on the sign, and span 0.31 eV, or 39% of r²SCAN+rVV10's value."}], "states": [{"state": "the reaction's top", "energy_eV": 0.96, "lengths_Å": {"Hf153–N155": 3.19, "N155–W73": 2.12}, "height_of_its_Hf_above_the_undisturbed_layer's_highest_heavy_atom_Å": -0.3, "bonded_neighbours_Å": {"W73": "N155 2.12, 10 W at 2.70 to 3.30", "Hf153": "N173 2.00, N182 2.00, N164 2.02, H159 2.24, H157 2.27, C154 2.56", "N155": "C154 1.43, C156 1.44, W73 2.12"}, "bader_charges_e": {"W73": 0.41, "Hf153": 2.32, "N155": -1.15}, "work_function_eV": 1.91, "dipole_e_Å": 2.58}, {"state": "the products on the surface", "energy_eV": 0.79, "lengths_Å": {"Hf153–N155": 3.6, "N155–W73": 2.14}, "height_of_its_Hf_above_the_undisturbed_layer's_highest_heavy_atom_Å": 0.2, "bonded_neighbours_Å": {"W73": "N155 2.14, 10 W at 2.71 to 3.28", "Hf153": "N182 1.99, N164 2.01, N173 2.01, H159 2.15, H157 2.17, C154 2.61", "N155": "C154 1.39, C156 1.44, W73 2.14"}, "bader_charges_e": {"W73": 0.38, "Hf153": 2.3, "N155": -1.15}, "work_function_eV": 1.8, "dipole_e_Å": 2.66}]}], "not_searched": ["No attack on the inhibitor was searched, since none of the usual sorts suits it and this precursor."], "rates": {"celsius": [150, 250, 350], "gas_pressure_Pa": 10, "log10_collisions_with_a_site_per_second": [4.1, 4.1, 4.0], "the_whole_molecule": {"vibrations": "estimated", "entropy_of_adsorption_J_per_mol_K_at_250_C_and_1_bar": -215, "desorption": {"log10_prefactor_per_second_at_250_C": 19.1, "arrhenius_activation_energy_eV_at_250_C": {"r²SCAN+rVV10": 0.83, "rev-vdW-DF2": 0.68, "optB88-vdW": 1.04}, "log10_rate_constant_per_second": {"r²SCAN+rVV10": [9.2, 11.1, 12.4], "rev-vdW-DF2": [11.0, 12.6, "at once"], "optB88-vdW": [6.7, 9.1, 10.7], "spread": [4.3, 3.5, null]}}, "log10_share_of_sites_taken_if_it_did_not_react": {"r²SCAN+rVV10": [-5.1, -7.1, -8.4], "rev-vdW-DF2": [-6.9, -8.5, -9.5], "optB88-vdW": [-2.5, -5.0, -6.6], "spread": [4.4, 3.5, 2.9]}}, "reactions": [{"equation": "Hf(NMe₂)₄ → C₈H₂₃HfN₄* + H*, by C–H scission", "note": "By r²SCAN+rVV10 at 150 °C its H could return within a second, so its rate holds only if that H is carried off.", "vibrations": "estimated", "over_its_transition_state_from_the_bound_molecule": {"log10_prefactor_per_second_at_250_C": 11.0, "arrhenius_activation_energy_eV_at_250_C": {"r²SCAN+rVV10": 0.72, "rev-vdW-DF2": 0.78, "optB88-vdW": 0.88}, "log10_rate_constant_per_second": {"r²SCAN+rVV10": [2.4, 4.1, 5.2], "rev-vdW-DF2": [1.8, 3.5, 4.8], "optB88-vdW": [0.5, 2.5, 3.9], "spread": [1.9, 1.6, 1.3]}}, "log10_reverse_rate_constant_per_second": {"r²SCAN+rVV10": [4.7, 6.3, 7.5], "rev-vdW-DF2": [5.7, 7.2, 8.2], "optB88-vdW": [5.0, 6.6, 7.7], "spread": [1.0, 0.9, 0.7]}, "log10_chance_that_a_colliding_molecule_reacts_before_it_leaves": {"r²SCAN+rVV10": [-6.8, -7.1, -7.2], "rev-vdW-DF2": [-9.2, -9.0, -8.8], "optB88-vdW": [-6.1, -6.5, -6.8], "spread": [3.1, 2.5, 2.0]}, "log10_rate_per_site_per_second_if_it_were_the_only_reaction": {"r²SCAN+rVV10": [-2.7, -3.0, -3.2], "rev-vdW-DF2": [-5.1, -4.9, -4.8], "optB88-vdW": [-2.0, -2.5, -2.7], "spread": [3.1, 2.4, 2.1]}}, {"equation": "Hf(NMe₂)₄ → Hf(NMe₂)₃* + NMe₂*", "note": "By r²SCAN+rVV10 at 150 °C its product mostly falls back, so its rate rests on the assumed further step, and would be higher if that is quicker, as when its parts move apart on the metal or one of them desorbs.", "vibrations": "estimated", "over_its_transition_state_from_the_bound_molecule": {"log10_prefactor_per_second_at_250_C": 10.2, "log10_rate_constant_per_second": {"r²SCAN+rVV10": [-11.2, -7.1, -4.3], "rev-vdW-DF2": [-11.4, -7.3, -4.5], "optB88-vdW": [-11.8, -7.6, -4.8], "spread": [0.6, 0.5, 0.5]}}, "log10_rate_per_site_per_second_if_it_were_the_only_reaction": {"r²SCAN+rVV10": [-26.4, -24.8, -23.6], "rev-vdW-DF2": [-28.0, -26.1, -24.7], "optB88-vdW": [-24.3, -23.1, -22.2], "spread": [3.7, 3.0, 2.5]}}]}}, "run_times": ["annealing of the layer with the learned potential PET-MAD and D3(BJ), 2 runs (152 to 169 atoms): 471 to 1,258 s each on 16 vCPUs (AMD EPYC).", "search for the precursor's poses on the layer with the learned potential PET-MAD and D3(BJ), 2 runs (189 to 206 atoms): 970 to 1,268 s each on 16 vCPUs (AMD EPYC).", "search for the precursor's reaction in the layer with the learned potential PET-MAD and D3(BJ), 4 runs (189 to 206 atoms): 2,566 to 3,968 s each on 16 vCPUs (AMD EPYC, Intel Xeon).", "r²SCAN+rVV10 relaxation of a molecule in the DFT code, with the learned potential PET-MAD choosing the steps (37 atoms): 169 s on 16 vCPUs (AMD EPYC).", "r²SCAN+rVV10 single point of a molecule in the DFT code, with a search for lower electronic states (37 atoms): 47 s on 16 vCPUs (AMD EPYC).", "r²SCAN+rVV10 relaxation, with the learned potential PET-MAD choosing the steps, 15 runs (152 to 206 atoms): 63 to 1,835 s each on 16 vCPUs (AMD EPYC, Intel Xeon).", "anneals by molecular dynamics, and relaxations with a learned potential, and not DFT, 8 runs (189 to 206 atoms): 177 to 300 s each on one shared H100.", "r²SCAN+rVV10 single point, with a search for lower electronic states, 11 runs (152 to 206 atoms): 1,074 to 3,784 s each on 16 vCPUs (AMD EPYC, Intel Xeon).", "r²SCAN+rVV10 search for a saddle in the DFT code, with the learned potential PET-MAD choosing the steps, 5 runs (189 to 206 atoms): 416 to 1,545 s each on 16 vCPUs (AMD EPYC, Intel Xeon).", "r²SCAN+rVV10 held relaxation, with the learned potential PET-MAD choosing the steps (206 atoms): 983 s on 16 vCPUs (Intel Xeon).", "rev-vdW-DF2 single point, with a search for lower electronic states, 11 runs (152 to 206 atoms): 483 to 2,525 s each on 16 vCPUs (AMD EPYC, Intel Xeon).", "optB88-vdW single point, with a search for lower electronic states, 11 runs (152 to 206 atoms): 510 to 1,928 s each on 16 vCPUs (AMD EPYC, Intel Xeon).", "rev-vdW-DF2 single point of a molecule in the DFT code, with a search for lower electronic states (37 atoms): 23 s on 16 vCPUs (AMD EPYC).", "optB88-vdW single point of a molecule in the DFT code, with a search for lower electronic states (37 atoms): 24 s on 16 vCPUs (AMD EPYC)."]}